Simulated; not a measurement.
{"formula": "Mn3Pt12Al", "space_group": "P4/mmm", "property": "Bader charges", "method": {"name": "r²SCAN, with Bader's analysis of the density", "program": "our DFT code", "known_error": "In our tests on over 100 crystals, our DFT code's and VASP's mean charges of an element differed by 0.01 e in the median, and by about 0.3 e at most, in perchlorates, where our DFT code's match a calculation with all the electrons."}, "notes": ["Sites are numbered by element in the order of the structure's list, and are given only where an element's atoms differ by 0.05 e or more.", "A Bader charge is not an oxidation state: in a salt it's usually smaller, and in an alloy it also counts how the atoms share the space.", "Our own script averages the atoms' charges, and gives any maximum of the density on a bond between two like atoms of a non-metal or metalloid to those atoms.", "Electrons between the atoms, as in an electride, count as an atom's unless the density has a maximum there.", "The values leave out spin–orbit coupling.", "The remaining notes are on the crystal's structure and ground state.", "r²SCAN can give a metal moments that are too large, or that the real one lacks, and can choose the wrong order."], "values": {"mean_charges_e": {"Mn": 1.12, "Pt": -0.46, "Al": 2.19}, "charges_of_unlike_sites_e": {"Pt1": -0.38, "Pt2": -0.67, "Pt3": -0.38, "Pt4": -0.38, "Pt5": -0.56}, "mean_basin_volumes_Å3": {"Mn": 9.6, "Pt": 17.0, "Al": 5.1}}, "structure": {"cell": {"a": 3.906, "c": 15.606}, "sites": [["Mn", "1a", 0, 0, 0], ["Mn", "2g", 0, 0, 0.2506], ["Pt", "1c", 0.5, 0.5, 0], ["Pt", "1d", 0.5, 0.5, 0.5], ["Pt", "2h", 0.5, 0.5, 0.2513], ["Pt", "4i", 0, 0.5, 0.1254], ["Pt", "4i", 0, 0.5, 0.3769], ["Al", "1b", 0, 0, 0.5]], "relaxed_in": "r²SCAN", "starting_structure": "a calculated one from the Alexandria database"}, "ground_state": {"method": "r²SCAN", "program": "our DFT code", "energy_above_hull_meV_per_atom": 5, "magnetic_order": "ferromagnetic"}, "run_times": {"this_property": ["Our DFT code, r²SCAN single point with Bader charges (16 atoms, 1,152 k-points, spin-polarised): 1.8 min on 16 vCPUs (AMD EPYC)."]}}